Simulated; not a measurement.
{"formula": "Rh2SnTe", "space_group": "P2_1/c", "property": "orbital make-up of the electronic states", "method": {"name": "r²SCAN, with Löwdin's projections of the states", "program": "our DFT code", "known_error": "In our tests on 61 crystals, our DFT code and VASP agreed within 0.05 eV on a centre and 1 point on a share nine times in ten, but another choice of orbitals often changes a share by 10 to 60% of itself, and typically moves a centre by 0.1 eV, or by 0.3 for an early metal's d and 0.7 for a metal's p."}, "notes": ["Our DFT code projects the states on free atoms' orbitals, made orthogonal by Löwdin's method, and our own script averages over energy, so counts and shares are approximate.", "A shell's centre is the mean energy of the middle 80% of its filled states, over all its element's atoms, and its marks are the means around their 10% and 90% points. Its count includes its share of the bonds, so a formally empty shell has one too.", "Energies are from the Fermi level, and states are counted down to −12 eV, or −17 for Sn 5s, Sn 5p, Te 5s and Te 5p. A shell may have gaps between its marks, so its centre is a mean and needn't be a level. Weight in a distant band can pull a mark far out, and the centre too.", "Densities of states are of both spins, and are converged to about 5%, except beside narrow peaks and in dips. Those at the Fermi level are averaged over about 0.1 eV, so beside a steep edge they take in its tail.", "The rest of the states lies in shells that aren't named, such as most elements' outer s, or in no orbital, as between the atoms. Most metals' empty p shells aren't projected on, so their neighbours' counts and shares take in part of that weight.", "These states are calculated without spin–orbit coupling, which would split Sn 5p and Te 5p."], "values": {"filled_shells": {"Rh 4d": {"electrons_per_atom": 8.4, "centre_eV": -2.81, "lower_mark_eV": -5.1, "upper_mark_eV": -1.3}, "Sn 5s": {"electrons_per_atom": 1.4, "centre_eV": -8.1, "lower_mark_eV": -9.6, "upper_mark_eV": -4.0}, "Sn 5p": {"electrons_per_atom": 2.5, "centre_eV": -3.76, "lower_mark_eV": -7.2, "upper_mark_eV": -1.3}, "Te 5s": {"electrons_per_atom": 1.7, "centre_eV": -12.94, "lower_mark_eV": -13.9, "upper_mark_eV": -7.3}, "Te 5p": {"electrons_per_atom": 3.9, "centre_eV": -5.11, "lower_mark_eV": -7.1, "upper_mark_eV": -1.8}}, "states_at_the_fermi_level_per_eV_per_atom": 0.42, "mean_states_per_eV_per_atom_in_ranges_from_the_fermi_level": {"−1.5 to 0 eV": 0.55, "−0.3 to 0 eV": 0.4, "0 to 0.3 eV": 0.52, "0 to 1.5 eV": 0.48}, "shares_at_the_fermi_level_percent": {"Rh 4d": 63, "Te 5p": 16, "Sn 5p": 10, "Te 5s": 4, "Sn 5s": 3, "the rest": 4}, "states_at_the_fermi_level_per_eV_per_atom_of_its_element": {"Rh 4d": 0.53, "Sn 5s": 0.052, "Sn 5p": 0.17, "Te 5s": 0.061, "Te 5p": 0.28}}, "structure": {"cell": {"a": 7.889, "b": 6.412, "c": 5.968, "beta": 90.11}, "sites": [["Rh", "4e", 0.121, 0.1995, 0.0086], ["Rh", "4e", 0.3706, 0.6959, 0.4942], ["Sn", "4e", 0.3797, 0.0994, 0.2988], ["Te", "4e", 0.1327, 0.5843, 0.1995]], "relaxed_in": "r²SCAN", "starting_structure": "a calculated one from the Alexandria database"}, "ground_state": {"method": "r²SCAN", "program": "our DFT code", "energy_above_hull_meV_per_atom": 27, "magnetic_order": "none"}, "notes_on_the_results": {"notes": ["Within 1.5 eV of the Fermi level the density of states, per eV and atom and averaged over about 0.1 eV, is highest (1.20) at the lower end of that range. Within 1.5 eV of the Fermi level it is lowest (0.22) at −0.60 eV."]}, "run_times": {"this_property": ["Our DFT code, r²SCAN single point with density of states (16 atoms, 180 k-points, 990-point k-mesh for the density of states): 1.8 min on 16 vCPUs (Intel Xeon)."]}}